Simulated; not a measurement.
{"formula": "CeCr(AsO4)2", "space_group": "P-3", "property": "magnetic ground state among collinear orders", "method": {"name": "r²SCAN+U (U = 1 eV on Ce and 1 eV on Cr)", "program": "our DFT code", "known_error": "On oxides and halides with a U in our tests, it told rightly whether a magnet has a net moment or is an antiferromagnet in 158 of 184, missed measured ordered moments by 0.3 μB on average, and gave an order to 10 of 11 that really have none."}, "notes": ["The moments are spins alone, and a site's is that within a sphere whose radius is about 0.4 of its atom's shortest bond.", "In our tests on oxides, the gap in r²SCAN with a U missed measured ones by 0.5 eV on average, and was about as often too wide as too narrow.", "With a U, an order of the d orbitals can distort a crystal far more than it really does."], "caution": "Some of these results are doubtful; see the notes after them.", "values": {"magnetic_order": "ferromagnetic", "kind_of_order_is_decided_in_this_method": false, "net_moment_μB_per_formula_unit": 4.0, "magnetisation_T": 0.3, "site_moments_μB": {"Ce": 0.98, "Cr": 2.42}, "list_of_orders": [{"order": "spins opposed in 2/3 of the Cr–Cr pairs at 5.05 Å, none at 6.92 Å and none of the Ce–Cr pairs at 3.46 Å", "energy_meV_per_magnetic_atom": -0.6}, {"order": "spins opposed in none of the Cr–Cr pairs at 5.05 Å, all at 6.92 Å and half of the Ce–Cr pairs at 3.46 Å", "energy_meV_per_magnetic_atom": -0.2}, {"order": "spins opposed in 2/3 of the Cr–Cr pairs at 5.05 Å, all at 6.92 Å and half of the Ce–Cr pairs at 3.46 Å", "energy_meV_per_magnetic_atom": -0.1}, {"order": "parallel spins", "energy_meV_per_magnetic_atom": 0}, {"order": "Ce opposed to Cr (spins opposed in none of the Cr–Cr pairs at 5.05 Å, none at 6.92 Å and all of the Ce–Cr pairs at 3.46 Å)", "energy_meV_per_magnetic_atom": 0.9}]}, "structure": {"cell": {"a": 5.051, "c": 6.92}, "sites": [["Ce", "1a", 0, 0, 0], ["Cr", "1b", 0, 0, 0.5], ["As", "2d", "1/3", "2/3", 0.2528], ["O", "2d", "1/3", "2/3", 0.0105], ["O", "6g", 0.0485, 0.3162, 0.3159]], "relaxed_in": "r²SCAN+U (U = 1 eV on Ce and 1 eV on Cr)", "starting_structure": "a calculated one from the Alexandria database"}, "ground_state": {"method": "r²SCAN+U", "program": "our DFT code", "energy_above_hull_meV_per_atom": 75}, "repeats": [{"of": "relaxation and ground state", "report": ["VASP relaxed CeCr(AsO₄)₂ again in r²SCAN+U, from our DFT code's structure and magnetic order, with VASP's own PAW files. Our DFT code's values are in brackets.", "It has space group P-3, with a = 5.055 Å (5.051 Å), c = 6.922 Å (6.920 Å), and no atom shifted by more than 0.002 Å within the cell.", "Formation energy: −2.163 eV per atom (−2.185).", "Volume: 12.76 Å³ per atom (12.74).", "Gap: 2.06 eV (2.08).", "Net moment: 4.00 μB per formula unit (4.00).", "Largest site moment: 2.42 μB (2.42).", "VASP's U acts within its atomic spheres, on other orbitals than our DFT code's, so the codes differ more than they would without a U. VASP's fitted energies for Ce, Cr and O were matched to our DFT code's results, so the formation energies agree partly by construction.", "In the repeat of the ground state's state, each element's largest moment in μB is Ce 0.98 (0.98) and Cr 2.42 (2.42).", "The repeat ended in the magnetic order that it was started in.", "VASP can't search for the lowest filling of the d and f orbitals, so it was started from the one that our DFT code found, and kept that. Started from free atoms instead, it finds another filling, with a gap of about 2.0 eV, 3 meV per atom higher."], "run_times": {"this_calculation": ["The learned potential PET-OMat, finite-difference Hessian to precondition DFT's relaxation (12 atoms): 12 s on 4 vCPUs (Intel Xeon).", "VASP, r²SCAN+U relaxation (12 atoms, 288 k-points, spin-polarised, 3 steps): 11 min on 16 vCPUs (Intel Xeon).", "VASP, r²SCAN+U single point (12 atoms, 288 k-points, spin-polarised): 39 min on 16 vCPUs (Intel Xeon).", "VASP, r²SCAN+U single point with band energies (12 atoms, 288 k-points, bands at 115 k-points, spin-polarised): 8.6 min on 16 vCPUs (Intel Xeon).", "Together these used 15 vCPU-hours."]}}], "notes_on_the_results": {"notes": ["By their coarse meshes of k-points, the list's energies can be several meV off.", "The crystal's relaxation moved far from the starting structure.", "The crystal's relaxation began in space group P-3m1 with 12 atoms in the primitive cell, and didn't keep that symmetry.", "The magnetic order is undecided, since the lowest states are too close to rank with confidence. One of them has opposed spins and no net moment, and the values are for another.", "No state is clearly lower than this one, of those found from 12 collinear starts. The list's distances and energies, per Ce or Cr atom, are from rougher runs with fewer k-points, on the structure relaxed from parallel spins. With the full k-points, and relaxed only where that promised a gain, the best other state lies 0.2 meV per Ce or Cr atom lower. That is so slight that parallel spins are shown by convention. The list leaves out further states, from +0.1 up.", "The electrons with a U may settle in several states, and this is the lowest that a search found in this cell. The orbitals with a U have less symmetry than the starting structure, and the atoms were free to follow. The moment on Ce is the spin alone, without the orbital moment, which opposes the spin and is usually larger. A run that starts from free atoms' orbitals, with high parallel spins, ends instead in another insulating state. That lies 3 meV per atom above the lowest state that a search of the orbitals finds, with both on a starting guess that a learned potential had relaxed and DFT hadn't."]}}